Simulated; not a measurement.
{"formula": "Cu2ScF8", "space_group": "C2/m", "property": "magnetic moments under pressure", "method": {"name": "r²SCAN, from cells of slightly less and more volume with the shape and atoms relaxed, at 0 K", "program": "dft", "known_error": "In our tests of r²SCAN on three strongly magnetic metals, the net moment's fall with pressure was within 12% of the measured one in two of them, but three times too small in YFe₂, and in 29 crystals whose d ln m/d ln V was 1 or more, another meta-GGA found no magnetic order in half, and typically differed by a factor of two in the rest."}, "notes": ["The remaining notes are on the crystal's structure and ground state.", "Without a U, r²SCAN can turn an insulating oxide or halide with moments into a metal.", "r²SCAN can give a metal moments that are too large, or that the real one lacks, and can choose the wrong order."], "caution": "The crystal's structure or ground state is in some doubt; see the notes after the results.", "structure": {"cell": {"a": 9.123, "b": 6.69, "c": 4.267, "beta": 91.89}, "sites": [["Cu", "4i", 0.3821, 0, 0.7463], ["Sc", "2a", 0, 0, 0], ["F", "4i", 0.1784, 0, 0.7381], ["F", "4i", 0.4073, 0, 0.2491], ["F", "8j", 0.1068, 0.2206, 0.2417]], "relaxed_in": "r²SCAN", "starting_structure": "a calculated one from the Alexandria database"}, "values": {"log_moment_slope_with_log_volume": 0.03, "hydrostatic_bulk_modulus_GPa": 75.6}, "ground_state": {"method": "r²SCAN", "program": "dft", "energy_above_hull_meV_per_atom": 44, "magnetic_order": "antiferromagnetic", "kind_of_order_is_decided_in_this_method": false}, "notes_on_the_results": {"notes": ["With 2% less and more volume (steps of 0.02 in ln V), and the shape and atoms relaxed, in the same magnetic order, the pressure changes by +1.59 and −1.43 GPa, which is a bulk modulus of 75.6 GPa. Each 1% of volume changes a by 0.40%, b by 0.15% and c by 0.43%, and the angles too.", "The integral of the spin density's size, which is 0.29 μB per atom, changes by −0.07% when squeezed and by +0.06% when stretched, so d ln m/d ln V is 0.03.", "The remaining notes are on the crystal's structure and ground state.", "The magnetic order is undecided, since the lowest states are too close to rank with confidence.", "The ground state's Fermi level lies about 0.6 eV below a gap of about 0.8 eV, with 2 holes between them for every 22 atoms."]}, "run_times": {"this_property": ["r²SCAN relaxation in a fixed cell, 11 runs (22 atoms, 378 k-points, spin-polarised): from 97 s to 4.9 min (both of those: 4 steps) on 16 vCPUs, summing to 35 min."]}}